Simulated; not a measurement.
{"formula": "ZnSiN2", "space_group": "Pna2_1", "property": "Seebeck coefficient against doping and temperature", "of": {"carriers": "electrons"}, "method": {"name": "Boltzmann equation at a constant relaxation time, on HSE06's bands with spin–orbit coupling, as our own script fitted them to its levels and r²SCAN's", "program": "The DFT code and BoltzTraP2 26.3.1", "known_error": "In our only tests with gaps over 1 eV in r²SCAN, on three oxides and TiCoSb, whose gaps reach 2.2 eV, it fell short of all 14 measured coefficients, typically by a third."}, "notes": ["BoltzTraP2 interpolated the bands from 486 k-points that symmetry leaves distinct, and misses further points near the edges by about 2 meV.", "Each mass is that of one parabolic band with as many electrons and the same conductivity or Seebeck coefficient.", "The values without an axis are for grains of all orientations side by side.", "While one sign of carrier conducts, the coefficient depends on how the relaxation time changes with energy, and not on its length. The second set of values has scattering in proportion to the density of states, which in doped crystals missed measurements by more, nearly always falling short, and sometimes had the wrong sign.", "The highest power factor is sought among the dopings of 10¹⁷ to 10²¹ per cm³ that give the coefficient the carriers' own sign, and leave the Fermi level within 0.5 eV of the gap.", "Doping only moves the Fermi level in the static crystal's bands, which is crude at 10²¹ per cm³. Phonon drag and polarons are left out, and whether the crystal can be so doped or so heated isn't calculated.", "The remaining notes are on the crystal's structure and ground state.", "The gap in r²SCAN is typically 20 to 30% too narrow, by our tests."], "caution": "Some of these results are doubtful; see the notes after them.", "values": {"net_doping_per_cm3": [1e+18, 1e+19, 1e+20, 1e+21], "seebeck_coefficient_microvolt_per_K": {"300 K": [-358, -172, -49, null], "600 K": [-448, -255, -94, null], "900 K": [-502, -307, -132, null]}, "seebeck_coefficient_with_scattering_by_density_of_states_microvolt_per_K": {"300 K": [-308, -132, -28, null], "600 K": [-398, -207, -59, null], "900 K": [-450, -255, -88, null]}, "seebeck_coefficient_by_axis_microvolt_per_K": {"a": {"300 K": [-357, -172, -49, null], "600 K": [-447, -254, -93, null], "900 K": [-500, -305, -129, null]}, "b": {"300 K": [-359, -173, -50, null], "600 K": [-449, -256, -95, null], "900 K": [-504, -308, -133, null]}, "c": {"300 K": [-358, -172, -50, null], "600 K": [-448, -255, -95, null], "900 K": [-503, -307, -132, null]}}, "conductivity_over_relaxation_time_1e18_per_ohm_m_s": {"300 K": [0.079, 0.78, 7.2, null], "600 K": [0.076, 0.76, 7.1, null], "900 K": [0.073, 0.73, 6.9, null]}, "conductivity_over_relaxation_time_by_axis_1e18_per_ohm_m_s": {"a": {"300 K": [0.072, 0.71, 6.5, null], "600 K": [0.069, 0.68, 6.3, null], "900 K": [0.066, 0.65, 6.1, null]}, "b": {"300 K": [0.082, 0.81, 7.6, null], "600 K": [0.079, 0.79, 7.5, null], "900 K": [0.077, 0.76, 7.3, null]}, "c": {"300 K": [0.084, 0.83, 7.6, null], "600 K": [0.081, 0.8, 7.5, null], "900 K": [0.078, 0.77, 7.3, null]}}, "fermi_level_above_the_conduction_band_bottom_eV": {"300 K": [-0.04, 0.03, 0.21, null], "600 K": [-0.14, -0.01, 0.2, null], "900 K": [-0.26, -0.07, 0.18, null]}, "conductivity_mass_in_electron_masses": {"300 K": [0.36, 0.36, 0.39, null], "600 K": [0.37, 0.37, 0.4, null], "900 K": [0.38, 0.39, 0.41, null]}, "seebeck_mass_in_electron_masses": {"300 K": [0.35, 0.35, 0.36, null], "600 K": [0.35, 0.35, 0.36, null], "900 K": [0.36, 0.36, 0.37, null]}, "highest_power_factor_over_relaxation_time_1e10_W_per_m_K2_s": {"300 K": 2.4, "600 K": 6.7, "900 K": 12}, "doping_at_that_power_factor_per_cm3": {"300 K": 2e+19, "600 K": 5e+19, "900 K": 9e+19}, "seebeck_coefficient_at_that_power_factor_microvolt_per_K": {"300 K": -130, "600 K": -135, "900 K": -136}, "gap_of_these_bands_eV": 4.85}, "structure": {"cell": {"a": 5.235, "b": 6.254, "c": 5.022}, "sites": [["Zn", "4a", 0.0837, 0.1245, 0], ["Si", "4a", 0.0727, 0.6251, 0.0009], ["N", "4a", 0.0555, 0.5988, 0.3468], ["N", "4a", 0.1077, 0.1519, 0.4055]], "relaxed_in": "r²SCAN", "starting_structure": "a calculated one from the Materials Project"}, "ground_state": {"method": "r²SCAN", "program": "dft", "energy_above_hull_meV_per_atom": 0, "magnetic_order": "none"}, "notes_on_the_results": {"notes": ["The bands are r²SCAN's, corrected by a fit to HSE06's own levels at 44 k-points. Near the edges the fit misses a point that is left out of it by about 3 meV, on average.", "The bands have a gap of 4.85 eV, against a gap of 3.87 eV in r²SCAN with spin–orbit coupling.", "Within 0.3 eV of their bottom, the conduction bands have minima at Γ (one valley).", "A null Seebeck coefficient at one doping is where the Fermi level would lie over 0.5 eV beyond the gap, which wasn't calculated."]}, "run_times": {"this_property": ["r²SCAN+SOC single point with band energies, 9 runs (16 atoms, 72 k-points): from 17 s (bands at 17 k-points) to 85 s (bands at 116 k-points) on 16 vCPUs (AMD EPYC), summing to 6.5 min.", "Gaussian-process model of a hybrid's correction to the bands, 3 runs: 3 to 5 s each on 4 vCPUs (AMD EPYC), summing to 12 s.", "HSE06+SOC single point with band energies, 2 runs (16 atoms, 24 k-points, light settings): 8.8 min (bands at 19 k-points) and 8.8 min (bands at 15 k-points) on 16 vCPUs.", "BoltzTraP2, band interpolation and Boltzmann transport (16 atoms, 18 bands, 486 irreducible k-points): 32 s on 4 vCPUs (AMD EPYC).", "BoltzTraP2, band interpolation and search for valleys (16 atoms, 18 bands, 486 irreducible k-points): 21 s on 4 vCPUs (AMD EPYC).", "Together these used 6.5 vCPU-hours."]}}